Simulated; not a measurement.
{"formula": "MgCr2S4", "space_group": "Fd-3m", "property": "lattice thermal conductivity", "of": {"temperature_K": 300}, "method": {"name": "the phonons' Boltzmann equation with three-phonon, four-phonon and isotope scattering but none by spins, and wave-like tunnelling between branches, on forces from r²SCAN", "program": "The DFT code, phono3py 4.13 and FourPhonon 1.3, with our own scripts for the force constants", "known_error": "In our test of r²SCAN near 300 K on 44 crystals that are bonded in three dimensions, it lay typically 13% above single crystals' measured values and 50% above polycrystals', and one in ten was off by a factor of 2. None of those was a metal or a magnet, or held hydrogen."}, "notes": ["The conductivity is a mean over directions, for the perfect lattice as it is at 0 K, whether or not that survives to this temperature.", "The force constants were fitted to the forces in 44 randomly displaced supercells, with Born charges found by perturbation theory with PBEsol+U, on the crystal as relaxed in that, with a U of 2.8 eV on Cr.", "The forces are those of the ferromagnetic state that was calculated, at 0 K. Heat that the spins carry is left out, and so is their scattering of phonons. That scattering would lower the lattice's part, above all where the spins are disordered. In our test at 300 K, MnF₂, MnO and MnTe, and NiO and Fe₂O₃ with a U, came out at 0.7 to 1.4 times their measured conductivities, but Cr₂O₃ at 3.4 times.", "The strongest bonds set the cubic forces' share, which says little of a loosely held atom.", "The carriers' medians are weighted by the heat that each mode carries, and that of the free path needn't be the product of the other two. These medians follow whichever modes still carry the heat, so more scattering can raise them.", "Branches are counted from the lowest at each wavevector.", "The phonons' mesh has 729 wavevectors, and a listed mode's share of the heat is that of all its equivalent wavevectors together. The modes nearest Γ also stand for the longer waves that the mesh misses, so their shares, and those of the lowest frequencies, depend on the mesh.", "Tunnelling between branches is in the conductivity, and is left out of the shares of the heat and of the medians.", "The crystal is taken as perfectly ordered, and any mixing of its elements on one kind of site, as in a solid solution, would usually lower the conductivity, and greatly if their masses differ widely.", "The heat capacity and the diffusivity too are the vibrations' alone.", "Wavevectors q are in the reciprocal axes of the conventional cell.", "The remaining notes are on the crystal's structure and ground state.", "r²SCAN can choose the wrong magnetic order, or give one to a crystal that really has none."], "caution": "The crystal's structure or ground state is in some doubt; see the notes after the results.", "structure": {"origin_choice": 2, "cell": {"a": 10.179}, "sites": [["Mg", "8a", 0.125, 0.125, 0.125], ["Cr", "16d", 0.5, 0.5, 0.5], ["S", "32e", 0.2626, 0.2626, 0.2626]], "relaxed_in": "r²SCAN", "starting_structure": "a calculated one from the Materials Project"}, "values": {"conductivity_W_per_m_K": 21, "isotopically_pure_conductivity_W_per_m_K": 21, "conductivity_in_100_nm_grains_W_per_m_K": 9.1, "frequency_below_which_heat_is_carried_in_100_nm_grains_cm-1": {"50%": 95, "90%": 235}, "percent_of_heat_by_the_lowest_three_branches_in_100_nm_grains": 61, "lattice_thermal_diffusivity_mm2_per_s": 11, "isochoric_heat_capacity_MJ_per_m3_K": 1.92, "heat_carriers": {"median_free_path_nm": 140, "median_speed_km_per_s": 3.4, "median_lifetime_ps": 35, "percent_of_heat_capacity_that_carries_half_the_heat": 0.96}, "frequency_below_which_heat_is_carried_cm-1": {"50%": 66, "90%": 164}, "percent_of_heat_by_frequency_cm-1": {"0 to 50": 36, "50 to 75": 19, "75 to 100": 21, "100 to 125": 5, "125 to 150": 6, "150 to 175": 4, "175 to 200": 2, "200 to 225": 1, "225 to 250": 2, "over 250": 4}, "percent_of_heat_by_branch": {"1": 23, "2": 33, "3": 25, "4": 1, "5": 3, "6": 4, "7 to 42": 12}, "modes_that_carry_the_most_heat": [{"branch": 3, "at": "q = (1/9, 1/9, 1/9)", "equivalent_wavevectors": 8, "frequency_cm-1": 43, "speed_km_per_s": 6.7, "lifetime_ps": 120, "percent_of_heat": 8.4}, {"branch": 2, "at": "q = (1/3, 1/9, 1/9)", "equivalent_wavevectors": 24, "frequency_cm-1": 43, "speed_km_per_s": 3.4, "lifetime_ps": 98, "percent_of_heat": 3.7}, {"branch": 2, "at": "q = (2/9, 2/9, 0)", "equivalent_wavevectors": 12, "frequency_cm-1": 39, "speed_km_per_s": 3.8, "lifetime_ps": 150, "percent_of_heat": 3.7}, {"branch": 3, "at": "q = (1/3, 1/9, 1/9)", "equivalent_wavevectors": 24, "frequency_cm-1": 76, "speed_km_per_s": 6.0, "lifetime_ps": 30, "percent_of_heat": 3.4}, {"branch": 2, "at": "q = (2/9, 0, 0)", "equivalent_wavevectors": 6, "frequency_cm-1": 28, "speed_km_per_s": 3.8, "lifetime_ps": 200, "percent_of_heat": 3.0}, {"branch": 1, "at": "q = (2/9, 0, 0)", "equivalent_wavevectors": 6, "frequency_cm-1": 28, "speed_km_per_s": 3.8, "lifetime_ps": 200, "percent_of_heat": 3.0}, {"branch": 3, "at": "q = (2/9, 0, 0)", "equivalent_wavevectors": 6, "frequency_cm-1": 44, "speed_km_per_s": 6.0, "lifetime_ps": 76, "percent_of_heat": 2.9}, {"branch": 1, "at": "q = (1/3, 1/9, 1/9)", "equivalent_wavevectors": 24, "frequency_cm-1": 40, "speed_km_per_s": 3.7, "lifetime_ps": 64, "percent_of_heat": 2.8}], "heat_capacity_weighted_anharmonic_linewidth_percent_of_frequency": 0.43, "cubic_forces_at_classical_thermal_displacements_percent_of_harmonic": 16, "four_phonon_percent_of_heat_carrying_phonons_scattering": 4, "tunnelling_percent_of_conductivity": 2}, "ground_state": {"method": "r²SCAN", "program": "dft", "energy_above_hull_meV_per_atom": 0, "magnetic_order": "ferromagnetic"}, "notes_on_the_results": {"notes": ["The conductivity would be 5% higher without four-phonon scattering, and 1% lower in the relaxation-time approximation.", "Our own correction for the longest sound waves, which phono3py's mesh samples poorly, gives 12% of the conductivity.", "The grains' walls are taken to scatter every phonon. The conductivity in grains includes 0.29 W/(m K) of tunnelling, which was calculated again with the walls' scattering added to the modes' widths.", "By the fitted force constants, the lowest optical mode at Γ is 132 cm⁻¹, with 54% of its kinetic energy on Cr and 46% on S; and the lowest mode of the waves that double the cell, at L, is 70 cm⁻¹, moving the atoms mostly across the wavevector, with 51% of its kinetic energy on S and 43% on Cr. A mode can be low because its atoms are heavy, so these shares needn't show which atom is held most loosely.", "A separate calculation of its harmonic spectrum, by frozen waves, found no imaginary mode at its own wavevectors.", "The remaining notes are on the crystal's structure and ground state.", "Without a U, the gap in r²SCAN of a compound with moments on an open d shell can be several times too narrow."]}, "run_times": {"this_property": ["Drawing of randomly displaced supercells: 1 s on 4 vCPUs (Intel Xeon).", "r²SCAN single point, 34 runs (spin-polarised): from 10 s (42 atoms, 9 k-points) to 52 s (70 atoms, 16 k-points) on 16 vCPUs, summing to 15 min.", "r²SCAN single point, 2 runs (spin-polarised): 4 s (56 atoms, 12 k-points) and 4 s (70 atoms, 9 k-points) on one H100 GPU.", "r²SCAN single point, 12 runs (spin-polarised): from 24 s (42 atoms, 12 k-points) to 4.7 min (70 atoms, 2×2×2 k-mesh) on 4 vCPUs, summing to 19 min.", "PBEsol+U single point, 2 runs (14 atoms, spin-polarised): 7 s (4×4×4 k-mesh) and 7 s (6×6×6 k-mesh) on 4 vCPUs (Intel Xeon).", "PBEsol+U relaxation (14 atoms, 4×4×4 k-mesh, spin-polarised, 5 steps): 32 s on 4 vCPUs (Intel Xeon Platinum 8124M).", "PBEsol+U single point with band energies, 3 runs (14 atoms, 6×6×6 k-mesh, spin-polarised): from 8 s (bands at 10 k-points) to 29 s (bands at 21 k-points) on 4 vCPUs, summing to 52 s.", "PBEsol+U DFPT permittivity and Born charges with their ground state (14 atoms, 4×4×4 k-mesh, further k-points of its own for the field's response, spin-polarised): 21 s on 16 vCPUs (AMD EPYC).", "phono3py and FourPhonon, phonon Boltzmann transport with three-phonon scattering and randomly sampled four-phonon processes, after a fit of force constants to given forces (14 atoms, 729 three-phonon q-points): 78 s on 16 vCPUs (AMD EPYC).", "Together these used 5.9 vCPU-hours and 8 s of an H100."]}}